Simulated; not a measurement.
{"material": "amorphous SiO₂/largely crystalline HfO₂ with an oxide layer of Bi", "family": "dipole layers between amorphous silica and largely crystalline hafnia", "design": {"dopant": "Bi", "codopant": null, "share": 50}, "added_cations_1e14_per_cm2": {"Bi": 7.26}, "method": "Learned potentials made this structure. NEP89 quenched the two films, and PET-MAD relaxed them, and then, with every mass set to 25 u, melted the middle of the stack at 5000 K, held it at 3200 K for 4.5 ps, cooled it to 1400 K in 9 ps and then to 100 K, and relaxed it. r²SCAN at 500 eV (PAW, Γ point, dipole correction) then relaxed it for up to 12 steps, towards 0.12 eV/Å. Atoms tagged 0 stayed where the potentials put them, and those tagged 2 moved as one body. The undoped stacks' and crystalline oxides' values were calculated beforehand in the DFT code, with the same PAW files. A threshold shift is the vacuum step of a blank, which is the same stack with a layer of HfO₂, less this stack's.", "check_against_measurements": "This method missed its check: for six elements, differences between mean shifts were 0.32 V off, where 0.25 was allowed and predicting no change gives 0.44. That supports a large change's direction, and not its size. The other quantities are unchecked. No measured shift was compared for Bi.", "limits": "There is no silicon channel, gate metal or fixed charge, and the layer was put at the interface by hand. The potentials have no explicit long-range electrostatics. PET-MAD's energies favour large dipoles more than r²SCAN's do, so it probably exaggerates differences between layers. The slab's free faces can set its gap. The melt's height is fixed by an assumed volume for each oxide, which the added thickness mostly repeats.", "note": "This is one small glass. Its step scatters from glass to glass by 0.6 to 1.2 V, depending on the layer, so only the mean of many is a prediction. A state's shares are as the DFT code divides it among the atoms, and another division would give other shares.", "zero_of_the_shifts": "The blank only adds HfO₂ to HfO₂, which should shift nothing, yet its vacuum step lies 0.26 ± 0.05 V from that of the stack with no layer, for an unknown cause. So the zero of these shifts is unsure by about that much, and those from the blank were mostly more negative than the measured ones.", "threshold_shift_of_all_cells_V": {"mean": -0.673, "standard_error": 0.064, "cells": 128, "mean_from_the_stack_with_no_layer": -0.408}, "r2SCAN": {"vacuum_step_hafnia_less_silica_eV": -0.059, "slab_gap_eV": 3.092, "highest_filled_state_shares": {"O": 0.95, "Si": 0.0, "Hf": 0.04, "Bi": 0.01}, "lowest_empty_state_shares": {"O": 0.42, "Si": 0.02, "Hf": 0.03, "Bi": 0.53}, "threshold_shift_V": -0.715, "largest_force_left_eV_per_angstrom": 0.107, "dopants": {"Bi": {"effective_coordination_number": 3.78, "oxygen_bond_angstrom": 2.198, "share_of_its_oxygens_on_Si": 0.22, "share_of_its_oxygens_on_Hf": 0.74}}, "Si_O_Si_bridges": 45, "oxygens_on_one_Si": 6, "O_O_bonds": 0}, "structure_from_the_learned_potentials": {"cell_angstrom": [10.5, 10.5, 30.0], "elements": "O O O O O O Si O O O O Si O Si O O O O O O Si Si O O O Si O O Si Si O O Si O O O Si Si O O O Si O Si O Si O O O O O Si Si Si O O Si Si O Si O Si O Si O O O Si O O O Si O O O Hf O O O Hf Hf Hf O O O Hf Hf O O O O O O O O O O O Hf O O Hf O Hf O Hf O O Hf Hf O O Hf O O Hf Hf Hf O O O O O Hf Hf Hf O O O O O O Hf O O O Hf Hf O O Hf Hf O O Bi Bi O O O O O Bi O Bi Bi O Bi Bi O Bi O O O O", "tags": "10001101011011010100010001101011110100110100101110011000110110110010001012112222121121221212222111111221211221212112211222212111121221121112221211111111111111111111", "positions_angstrom": [[0.975, 7.057, 13.479], [0.661, 9.747, 8.322], [6.392, 0.08, 6.058], [7.056, 6.276, 7.947], [9.026, 0.722, 11.705], [6.557, 4.429, 9.8], [3.548, 4.322, 8.569], [0.559, 0.45, 13.347], [1.014, 5.761, 5.699], [1.004, 10.369, 10.803], [6.798, 6.047, 15.748], [2.032, 4.522, 5.998], [3.604, 6.718, 11.641], [6.37, 9.091, 10.056], [0.21, 8.219, 6.204], [8.482, 1.958, 9.552], [8.786, 9.761, 7.047], [3.643, 5.778, 9.386], [6.623, 9.384, 8.472], [3.448, 2.837, 9.216], [7.683, 5.137, 8.878], [3.658, 7.274, 10.096], [4.848, 4.446, 7.6], [6.923, 8.059, 6.122], [3.56, 4.6, 5.347], [10.354, 5.925, 9.613], [4.908, 4.276, 11.903], [0.083, 6.417, 8.111], [1.772, 9.752, 9.507], [8.781, 2.547, 8.072], [7.209, 8.04, 11.012], [2.372, 4.282, 11.813], [6.415, 7.538, 15.244], [2.4, 8.244, 9.718], [0.452, 0.403, 5.944], [10.394, 4.891, 12.394], [10.4, 6.648, 6.501], [6.131, 1.59, 6.625], [0.557, 4.477, 9.898], [9.003, 7.168, 12.737], [1.228, 3.154, 5.549], [0.84, 3.958, 11.419], [7.602, 1.926, 7.184], [0.953, 1.858, 6.51], [0.347, 6.914, 10.815], [5.069, 4.354, 5.993], [8.761, 5.803, 9.881], [4.917, 8.31, 10.025], [7.056, 2.661, 11.632], [2.431, 1.623, 7.12], [10.278, 2.245, 7.565], [0.166, 0.828, 11.853], [7.764, 1.35, 10.886], [3.51, 1.493, 8.312], [5.62, 2.829, 5.673], [5.017, 1.381, 7.778], [7.439, 7.071, 12.324], [6.454, 4.18, 11.408], [8.871, 6.285, 6.014], [3.621, 5.188, 12.284], [0.556, 2.395, 11.539], [7.275, 6.494, 6.356], [7.143, 5.47, 12.125], [10.455, 6.562, 12.369], [2.263, 4.556, 7.61], [8.531, 4.134, 7.94], [6.671, 0.118, 10.679], [10.399, 9.663, 6.877], [6.222, 5.468, 5.601], [3.064, 0.186, 9.121], [8.779, 7.491, 18.639], [7.186, 9.444, 6.937], [9.669, 6.279, 16.299], [4.046, 10.253, 24.641], [9.977, 9.893, 19.831], [9.24, 8.063, 20.53], [9.282, 2.606, 22.64], [7.542, 7.813, 24.596], [7.548, 10.256, 24.644], [5.793, 3.854, 24.224], [6.191, 3.289, 20.492], [7.545, 1.195, 23.119], [0.981, 0.4, 15.996], [7.31, 1.249, 21.052], [4.044, 2.56, 24.591], [5.664, 0.077, 20.174], [4.048, 6.44, 23.118], [9.295, 0.076, 22.83], [0.552, 7.282, 20.761], [4.043, 5.003, 24.649], [7.134, 9.039, 20.148], [2.288, 2.6, 22.638], [0.548, 5.0, 24.653], [9.29, 7.854, 22.638], [5.797, 0.077, 22.826], [7.683, 6.67, 21.047], [10.033, 1.69, 18.267], [4.448, 8.854, 20.225], [2.397, 2.37, 20.43], [3.267, 2.5, 15.824], [5.239, 10.182, 18.18], [5.798, 9.105, 24.216], [5.791, 2.603, 22.636], [3.619, 5.051, 19.603], [7.543, 5.005, 24.653], [7.972, 2.057, 17.224], [5.47, 1.926, 19.283], [0.538, 2.558, 24.594], [9.292, 3.855, 24.228], [5.871, 7.248, 20.297], [5.797, 5.324, 22.834], [3.922, 0.878, 21.056], [7.545, 6.443, 23.124], [4.035, 6.488, 21.0], [3.71, 10.38, 16.339], [2.299, 9.102, 24.216], [0.549, 6.437, 23.121], [7.659, 9.069, 17.972], [2.149, 8.982, 18.382], [2.304, 7.849, 22.632], [7.538, 2.562, 24.596], [4.052, 7.811, 24.589], [9.297, 5.328, 22.841], [9.159, 1.438, 20.064], [4.045, 1.191, 23.116], [4.093, 8.553, 17.453], [1.865, 4.17, 19.81], [7.986, 3.077, 19.354], [0.561, 1.545, 20.965], [0.554, 7.808, 24.588], [6.089, 2.218, 16.684], [2.297, 5.322, 22.831], [9.296, 9.106, 24.221], [4.148, 3.522, 20.812], [8.814, 3.819, 16.627], [0.546, 10.249, 24.647], [4.392, 1.589, 17.509], [0.737, 0.115, 18.022], [8.592, 1.132, 15.605], [2.293, 0.074, 22.827], [0.544, 1.19, 23.121], [2.294, 3.854, 24.224], [7.773, 0.489, 18.554], [5.798, 7.852, 22.632], [2.942, 7.717, 14.062], [3.692, 4.627, 16.229], [5.948, 7.671, 18.228], [2.433, 1.269, 18.671], [7.317, 8.686, 15.977], [3.975, 3.669, 18.046], [3.493, 5.618, 13.842], [2.299, 8.98, 20.678], [4.836, 7.84, 15.6], [2.632, 0.793, 14.772], [7.863, 5.622, 17.554], [6.566, 7.619, 13.588], [1.118, 6.897, 17.591], [9.612, 9.955, 15.074], [1.564, 4.947, 16.479], [10.288, 4.561, 15.335], [9.69, 9.462, 17.182], [5.86, 5.156, 19.677], [3.372, 6.534, 18.082], [2.247, 7.818, 16.019]]}, "structure_after_r2SCAN": {"cell_angstrom": [10.5, 10.5, 30.0], "elements": "O O O O O O Si O O O O Si O Si O O O O O O Si Si O O O Si O O Si Si O O Si O O O Si Si O O O Si O Si O Si O O O O O Si Si Si O O Si Si O Si O Si O Si O O O Si O O O Si O O O Hf O O O Hf Hf Hf O O O Hf Hf O O O O O O O O O O O Hf O O Hf O Hf O Hf O O Hf Hf O O Hf O O Hf Hf Hf O O O O O Hf Hf Hf O O O O O O Hf O O O Hf Hf O O Hf Hf O O Bi Bi O O O O O Bi O Bi Bi O Bi Bi O Bi O O O O", "tags": "10001101011011010100010001101011110100110100101110011000110110110010001012112222121121221212222111111221211221212112211222212111121221121112221211111111111111111111", "positions_angstrom": [[1.092, 7.215, 13.384], [0.661, 9.747, 8.322], [6.392, 0.08, 6.058], [7.056, 6.276, 7.947], [9.066, 0.674, 11.696], [6.574, 4.376, 9.768], [3.548, 4.322, 8.569], [0.621, 0.444, 13.354], [1.014, 5.761, 5.699], [1.021, 10.368, 10.798], [7.069, 5.724, 15.482], [2.032, 4.522, 5.998], [3.675, 6.638, 11.628], [6.4, 9.055, 10.058], [0.21, 8.219, 6.204], [8.505, 1.922, 9.538], [8.786, 9.761, 7.047], [3.647, 5.791, 9.348], [6.623, 9.384, 8.472], [3.448, 2.837, 9.216], [7.683, 5.137, 8.878], [3.676, 7.261, 10.109], [4.848, 4.446, 7.6], [6.923, 8.059, 6.122], [3.56, 4.6, 5.347], [10.349, 5.912, 9.612], [4.962, 4.189, 11.86], [0.083, 6.417, 8.111], [1.779, 9.743, 9.512], [8.781, 2.547, 8.072], [7.254, 7.979, 10.962], [2.446, 4.204, 11.643], [6.581, 7.229, 15.151], [2.422, 8.246, 9.742], [0.452, 0.403, 5.944], [10.554, 4.907, 12.445], [10.4, 6.648, 6.501], [6.131, 1.59, 6.625], [0.503, 4.442, 9.888], [9.066, 7.124, 12.694], [1.228, 3.154, 5.549], [0.875, 3.938, 11.394], [7.602, 1.926, 7.184], [0.953, 1.858, 6.51], [0.384, 6.886, 10.79], [5.069, 4.354, 5.993], [8.754, 5.82, 9.869], [4.936, 8.299, 10.04], [7.107, 2.607, 11.62], [2.431, 1.623, 7.12], [10.278, 2.245, 7.565], [0.2, 0.816, 11.872], [7.811, 1.3, 10.881], [3.51, 1.493, 8.312], [5.62, 2.829, 5.673], [5.017, 1.381, 7.778], [7.512, 6.992, 12.261], [6.504, 4.114, 11.378], [8.871, 6.285, 6.014], [3.664, 5.086, 12.222], [0.548, 2.389, 11.546], [7.275, 6.494, 6.356], [7.226, 5.391, 12.062], [10.556, 6.58, 12.375], [2.263, 4.556, 7.61], [8.531, 4.134, 7.94], [6.712, 0.071, 10.686], [10.399, 9.663, 6.877], [6.222, 5.468, 5.601], [3.064, 0.186, 9.121], [9.009, 6.978, 18.503], [7.186, 9.444, 6.937], [9.896, 5.799, 16.13], [4.258, 9.71, 24.539], [10.108, 9.365, 19.735], [9.436, 7.522, 20.428], [9.495, 2.064, 22.537], [7.754, 7.27, 24.493], [7.76, 9.713, 24.542], [6.006, 3.311, 24.121], [6.375, 2.789, 20.413], [7.757, 0.653, 23.016], [1.168, -0.027, 15.923], [7.499, 0.712, 20.956], [4.256, 2.017, 24.488], [5.879, -0.431, 20.038], [4.261, 5.898, 23.015], [9.508, -0.466, 22.728], [0.766, 6.784, 20.62], [4.255, 4.461, 24.547], [7.324, 8.512, 20.028], [2.501, 2.057, 22.536], [0.761, 4.457, 24.551], [9.502, 7.311, 22.536], [6.01, -0.466, 22.724], [7.892, 6.133, 20.931], [10.241, 1.21, 18.243], [4.611, 8.304, 19.892], [2.598, 1.841, 20.34], [3.465, 2.085, 15.722], [5.506, 9.716, 18.03], [6.01, 8.563, 24.114], [6.003, 2.061, 22.533], [3.771, 4.538, 19.526], [7.756, 4.462, 24.551], [8.142, 1.642, 17.213], [5.664, 1.431, 19.186], [0.751, 2.015, 24.492], [9.504, 3.312, 24.126], [6.085, 6.7, 20.16], [6.009, 4.782, 22.731], [4.139, 0.307, 20.943], [7.757, 5.901, 23.021], [4.23, 5.996, 20.894], [3.888, 9.945, 16.242], [2.511, 8.56, 24.114], [0.761, 5.895, 23.019], [7.912, 8.628, 17.88], [2.3, 8.509, 18.322], [2.517, 7.306, 22.529], [7.75, 2.019, 24.494], [4.264, 7.268, 24.487], [9.509, 4.785, 22.739], [9.36, 0.932, 20.016], [4.257, 0.648, 23.014], [4.285, 8.102, 17.474], [2.032, 3.632, 19.735], [8.176, 2.575, 19.309], [0.791, 0.963, 20.868], [0.766, 7.266, 24.486], [6.285, 1.823, 16.592], [2.509, 4.779, 22.729], [9.508, 8.564, 24.119], [4.332, 3.003, 20.716], [9.063, 3.379, 16.635], [0.759, 9.706, 24.544], [4.609, 1.138, 17.394], [0.948, -0.34, 17.937], [8.801, 0.759, 15.592], [2.506, -0.469, 22.725], [0.756, 0.647, 23.018], [2.507, 3.311, 24.121], [7.966, 0.03, 18.482], [6.01, 7.31, 22.529], [3.138, 7.516, 14.1], [3.887, 4.237, 16.164], [6.216, 7.141, 18.099], [2.654, 0.788, 18.559], [7.514, 8.34, 15.888], [4.165, 3.211, 17.944], [3.485, 5.408, 13.791], [2.5, 8.446, 20.574], [5.018, 7.43, 15.602], [2.804, 0.407, 14.692], [8.017, 5.253, 17.356], [6.596, 7.491, 13.506], [1.249, 6.423, 17.489], [9.8, 9.611, 14.984], [1.759, 4.488, 16.384], [10.496, 4.007, 15.271], [9.905, 9.0, 17.069], [6.033, 4.641, 19.576], [3.565, 6.012, 17.977], [2.421, 7.41, 16.014]]}, "run_times": ["melt and quench of 2 cells with the learned potential PET-MAD, 64 runs (164 atoms): 2,056 to 6,137 s each on 4 vCPUs (AMD EPYC, Intel Xeon).", "r²SCAN relaxation, 128 runs (164 atoms): 102 to 1,683 s each on 16 vCPUs (AMD EPYC, Intel Xeon).", "HSE06 single point, 4 runs (164 atoms): 392 to 1,036 s each on 16 vCPUs (AMD EPYC, Intel Xeon)."]}